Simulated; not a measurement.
{"fragment": "SiH4", "formula": "SiH4", "face": "Co(0001)", "about": "Part of a network of reactions for the thermal atomic layer deposition of Co on itself. The slab was cut from the crystal at rev-vdW-DF2's lattice (a = 2.478, c = 4.003 Å), and is 6.0 Å thick, with its lowest 50% of atoms held. It's a magnet in rev-vdW-DF2, with up to 1.7 μB on an atom, and the learned potentials that proposed its structures take no spin. In rev-vdW-DF2's tests of this slab with Cl, CO and an adatom, a finer k-mesh than the energies' moved an energy of adsorption by up to 0.02 eV (1.2%), a wider cell (where the site was the same) by 0.01 eV (0.7%), and more held layers by 0.02 eV (0.9%), where the percentages are of those energies' mean size. r²SCAN+rVV10 makes the clean slab a stronger magnet than rev-vdW-DF2 does (1.80 μB an atom against 1.67), and can stand apart on it: counted from CH₄ and H₂, it puts a C atom 0.67 eV higher, against at most 0.13 on the pure metals without spin.", "method": "Plane-wave PAW DFT. rev-vdW-DF2 made the structures and vibrations, from starts that learned potentials proposed, and r²SCAN+rVV10, optB88-vdW and RPBE are single points on those structures. optB88-vdW is close kin to rev-vdW-DF2, so their agreement shows little, and RPBE has no dispersion, so it binds large fragments too weakly. A star marks what is adsorbed. Each fragment is alone in its cell on a clean face, where a film that grows is crowded and rough. Energies are electronic, with no zero-point energy unless they say so. The slab is Co64, with its lowest 32 atoms held, in a cell of 0.85 nm² by 22.5 Å, with a dipole correction. Its k-mesh is 2×2 shifted for structures and 3×3 shifted for energies, which are extrapolated from a Gaussian smearing of 0.2 eV. Each energy had a search for lower electronic states. rev-vdW-DF2's also tested for a magnet, and the other methods have spin only where it found one. Free molecules and solids were relaxed in rev-vdW-DF2 too, in cells and meshes of their own, and each method has one cutoff for them and the slab. Atoms count as bonded within 1.22 times the sum of their covalent radii plus 0.1 Å, and hollows of different stacking aren't told apart. Wavenumbers are with the slab held still, so by the reduced mass the stretch of a bond to one of its atoms is too low, by up to about half where that atom is much the lighter.", "search": "The learned potential PET-MAD relaxed 32 starts, which were made by bringing the free molecule down onto the face, so a form that lies behind a barrier isn't among them. Another learned potential relaxed 96 more starts. DFT relaxed 4 of the proposed structures.", "known_errors": ["Against 9 binding energies of H, O and small molecules on Ru, Rh and Ir, derived from measurements, the mean absolute error was 0.33 eV (29% of the mean size) in rev-vdW-DF2, 0.49 (43%) in r²SCAN+rVV10, 0.33 (29%) in optB88-vdW and 0.29 (25%) in RPBE. In rev-vdW-DF2, all of them were too strong. RPBE's error is mostly that of NH₃ and two alkanes, which it binds too weakly or not at all. In rev-vdW-DF2, 7 differences between them of over 0.2 eV (0.61 on average) were 25% off, and 100% had the right sign. So rev-vdW-DF2 missed our pass mark (0.2 eV and 25%, with differences under 50% off and 85% right in sign). Trends between faces are barely tested. No measured case had a halogen, a precursor or a large ligand, or was on Mo or a compound.", "A random 75 early fragments were searched again, about three times as hard and from another seed. In rev-vdW-DF2 that found a state over 0.1 eV lower (3% of a mean formation energy) in 6 of them, by at most 0.8 eV. The larger ones among them had had about 50 to 65 starts on PET-MAD, where later ones have 112."], "first_starts_that_became_something_else_on_PET-MAD": {"SiH* + 3 H*": 32}, "adsorption_energy_eV": {"reaction": "SiH4(g) → SiH4*", "rev-vdW-DF2": -1.9, "r²SCAN+rVV10": -2.02, "optB88-vdW": -1.65, "RPBE": -1.03, "range": "0.99 eV, 60% of their mean size (0.37 eV without RPBE)", "signs": "agree"}, "desorption": {"about": "Whole, by detailed balance with an ideal gas, assuming that every collision sticks with no barrier, on 15 sites a nm². It may react sooner. The adsorbate's atoms vibrate harmonically on a rigid slab, with imaginary modes and those under 50 cm⁻¹ raised to that, which understates the entropy of what is loosely bound.", "°C": [200, 300, 400], "rev-vdW-DF2_zero_point_change_on_adsorbing_eV": -0.09, "free_energy_of_adsorption_at_10_Pa_eV": {"rev-vdW-DF2": [-0.92, -0.71, -0.5], "r²SCAN+rVV10": [-1.04, -0.83, -0.62], "optB88-vdW": [-0.68, -0.46, -0.25], "RPBE": [-0.05, 0.16, 0.37]}, "log10_rate_constant_per_s": {"rev-vdW-DF2": [-5.7, -2.1, 0.3], "r²SCAN+rVV10": [-7.0, -3.2, -0.6], "optB88-vdW": [-3.0, 0.1, 2.2], "RPBE": [3.6, 5.5, 6.8], "range": [10.6, 8.7, 7.4], "range_without_RPBE": [4.0, 3.3, 2.8]}}, "in_rev-vdW-DF2": {"bonded": "Si to 3 Co; H to 1 Co (×3)", "bonds_to_the_slab_Å": {"Si1–Co(s)": [2.23, 2.23, 2.25], "H2–Co(s)": [1.56], "H4–Co(s)": [1.56], "H5–Co(s)": [1.58]}, "own_bonds_Å": {"Si1–H2": 1.81, "Si1–H3": 1.49, "Si1–H4": 1.81, "Si1–H5": 1.77}, "bader_charge_e": -0.03, "bader_charges_e": {"Si1": 1.68, "H2": -0.35, "H3": -0.62, "H4": -0.35, "H5": -0.4}, "work_function_eV": {"clean": 5.21, "with_it": 4.77}, "d_band_centre_of_the_bonded_atoms_when_clean_eV": -1.39, "moment_of_the_cell_μB": {"clean": 106.89, "with_it": 104.93}, "largest_move_of_a_slab_atom_Å": 0.09, "wavenumbers_cm-1": "104 109 245 269 319 324 485 528 666 767 843 1617 1656 1662 2166", "structure_Å": "Si1 0.00 0.00 1.71; H2 1.52 0.98 1.58; H3 0.03 -0.01 3.20; H4 -0.09 -1.81 1.59; H5 -1.53 0.88 1.61; Co(s) -0.02 -1.49 0.05; Co(s) -1.32 0.76 0.05; Co(s) 1.28 0.76 0.05"}, "doubts": ["Some of these results are doubtful; see the notes after them."], "notes_on_the_results": {"doubts": ["In DFT 3 of its 4 starts didn't stay whole, and the lowest of those became SiH3* + H*, so this minimum may be a high and short-lived one, whose energy is no guide to how strongly the face binds it."]}, "run_times": ["a search for a fragment's poses with the learned potential PET-MAD (69 atoms): 207 s on 16 vCPUs (AMD EPYC).", "relaxations with a learned potential, and not DFT (69 atoms): 7 s on one shared H100.", "rev-vdW-DF2 relaxation of a slab, 5 runs (64 to 69 atoms): 82 to 617 s each on 16 vCPUs (AMD EPYC, Intel Xeon).", "rev-vdW-DF2 single point on a slab, with a search for lower electronic states, 3 runs (64 to 69 atoms): 138 to 294 s each on 16 vCPUs (Intel Xeon).", "r²SCAN+rVV10 single point on a slab, with a search for lower electronic states, 2 runs (64 to 69 atoms): 241 to 720 s each on 16 vCPUs (AMD EPYC, Intel Xeon).", "optB88-vdW single point on a slab, with a search for lower electronic states, 2 runs (64 to 69 atoms): 143 to 277 s each on 16 vCPUs (AMD EPYC, Intel Xeon).", "RPBE single point on a slab, with a search for lower electronic states, 2 runs (64 to 69 atoms): 124 to 141 s each on 16 vCPUs (AMD EPYC).", "rev-vdW-DF2 force constants of an adsorbate by finite differences in the DFT code (69 atoms): 544 s on 16 vCPUs (AMD EPYC)."]}